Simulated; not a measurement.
{"formula": "SrAuIn2", "space_group": "Cmcm", "property": "plasma frequency and Fermi velocity", "method": {"name": "r²SCAN", "program": "The DFT code and BoltzTraP2 26.3.1", "known_error": "In our tests on 28 metals, its plasma frequencies missed the measured ones by 13% in the median and were mostly too high, most of all in the magnets Fe and FeSn, at 1.7 and 2.6 times the measured."}, "notes": ["BoltzTraP2 interpolated the bands from 452 irreducible k-points. The sums over the Fermi surface are at 300 K, without spin–orbit coupling. The plasma frequency is Drude's, unscreened. All electrons are taken to have one mean free path λ, which isn't calculated. Correlations that make electrons heavier are left out."], "structure": {"cell": {"a": 4.692, "b": 11.303, "c": 7.696}, "sites": [["Sr", "4c", 0, 0.0724, 0.25], ["Au", "4c", 0, 0.7875, 0.25], ["In", "8f", 0, 0.3599, 0.0536]], "relaxed_in": "r²SCAN", "starting_structure": "a calculated one from the Alexandria database"}, "values": {"plasma_frequency_eV": 4.07, "rms_fermi_velocity_1e5_m_per_s": 7.27, "resistivity_times_mean_free_path_1e-16_ohm_m2": 23.4, "lowest_plasma_frequency_eV": 3.77, "highest_plasma_frequency_eV": 4.61, "resistivity_times_mean_free_path_along_best_axis_1e-16_ohm_m2": 18.1, "resistivity_times_mean_free_path_along_worst_axis_1e-16_ohm_m2": 28.7}, "ground_state": {"method": "r²SCAN", "program": "dft", "energy_above_hull_meV_per_atom": 5, "magnetic_order": "none"}, "notes_on_the_results": {"notes": ["The plasma frequency is 4.61 eV along a, 3.78 along c and 3.77 along b, with a root mean square of 4.07. On their own k-mesh, these sums have 0.31 states per eV and atom at the Fermi level.", "The resistivity times λ is 18.1 × 10⁻¹⁶ Ω m² along a, 26.2 along b and 28.7 along c, with a harmonic mean of 23.4."]}, "run_times": {"this_property": ["r²SCAN single point with band energies (8 atoms, 240 k-points, bands at 75 k-points): 29 s on 4 vCPUs (AMD EPYC).", "r²SCAN single point with band energies, 4 runs (8 atoms, 240 k-points): from 15 s (bands at 452 k-points) to 24 s (bands at 320 k-points) on 16 vCPUs (AMD EPYC), summing to 78 s.", "BoltzTraP2, band interpolation and Boltzmann transport, 3 runs (8 atoms, 5 bands): from 9 s (75 irreducible k-points) to 10 s (452 irreducible k-points) on 4 vCPUs (AMD EPYC), summing to 28 s.", "Together these used 25 vCPU-minutes."]}}